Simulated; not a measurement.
{"formula": "RbAg2Br4", "space_group": "P4_2/mmc", "property": "orbital make-up of the electronic states", "method": {"name": "r²SCAN+rVV10, with Löwdin's projections of the states", "program": "our DFT code", "known_error": "In our tests on 61 crystals, our DFT code and VASP agreed within 0.05 eV on a centre and 1 point on a share nine times in ten, but another choice of orbitals often changes a share by 10 to 60% of itself, and typically moves a centre by 0.1 eV, or by 0.3 for an early metal's d and 0.7 for a metal's p."}, "notes": ["Our DFT code projects the states on free atoms' orbitals, made orthogonal by Löwdin's method, and our own script averages over energy, so counts and shares are approximate.", "A shell's centre is the mean energy of the middle 80% of its filled states, over all its element's atoms, and its marks are the means around their 10% and 90% points. Its count includes its share of the bonds, so a formally empty shell has one too.", "Energies are from the Fermi level, and states are counted down to −12 eV, or −17 for Rb 4p and Br 4p. A shell may have gaps between its marks, so its centre is a mean and needn't be a level. Weight in a distant band can pull a mark far out, and the centre too.", "Densities of states are of both spins, and are converged to about 5%, except beside narrow peaks and in dips. Those at the Fermi level are averaged over about 0.1 eV, so beside a steep edge they take in its tail.", "The empty d shell of Rb isn't projected on, though those of Ca, Sr and Ba are. So the other atoms' figures take in part of that weight, and can read up to about a fifth higher than they would beside one of those three.", "The rest of the states lies in shells that aren't named, such as most elements' outer s, or in no orbital, as between the atoms. Most metals' empty p shells aren't projected on, so their neighbours' counts and shares take in part of that weight.", "These states are calculated without spin–orbit coupling, which would split Br 4p and Rb 4p."], "caution": "The crystal's structure or ground state is in some doubt; see the notes after the results.", "structure": {"cell": {"a": 7.546, "c": 8.674}, "sites": [["Rb", "2e", 0, 0, 0.25], ["Ag", "2b", 0.5, 0.5, 0], ["Ag", "2c", 0, 0.5, 0], ["Br", "8q", 0.2481, 0.255, 0]], "relaxed_in": "r²SCAN+rVV10", "starting_structure": "a calculated one from the Alexandria database"}, "values": {"filled_shells": {"Rb 4p": {"electrons_per_atom": 6.0, "centre_eV": -10.19, "lower_mark_eV": -10.3, "upper_mark_eV": -10.1}, "Ag 4d": {"electrons_per_atom": 9.8, "centre_eV": -3.24, "lower_mark_eV": -4.5, "upper_mark_eV": -1.6}, "Br 4p": {"electrons_per_atom": 5.5, "centre_eV": -2.49, "lower_mark_eV": -4.4, "upper_mark_eV": -1.0}}, "states_at_the_fermi_level_per_eV_per_atom": 0.7, "mean_states_per_eV_per_atom_in_ranges_from_the_fermi_level": {"−1.5 to 0 eV": 0.5, "−0.3 to 0 eV": 0.74, "0 to 0.3 eV": 0.46, "0 to 1.5 eV": 0.095}, "shares_at_the_fermi_level_percent": {"Br 4p": 69, "Ag 4d": 30, "the rest": 1}, "states_at_the_fermi_level_per_eV_per_atom_of_its_element": {"Ag 4d": 0.73, "Br 4p": 0.85}}, "ground_state": {"method": "r²SCAN+rVV10", "program": "our DFT code", "energy_above_hull_meV_per_atom": 130, "magnetic_order": "none"}, "notes_on_the_results": {"notes": ["Within 1.5 eV of the Fermi level the density of states, per eV and atom and averaged over about 0.1 eV, is highest (1.29) at −1.45 eV. Within 1.5 eV of the Fermi level it is lowest (0.000) at the upper end of that range.", "The remaining notes are on the crystal's structure and ground state.", "Another structure of this formula, one from Alexandria in space group C2/c, lies 42 meV per atom below the crystal.", "By the formula's charges, there are holes on its Ag or its anions, which r²SCAN+rVV10 may spread too far. So the real crystal may have moments or a gap, as most other salts with such holes do in our calculations."]}, "run_times": {"this_property": ["Our DFT code, r²SCAN+rVV10 single point with density of states, 2 runs (14 atoms, 648-point k-mesh for the density of states, spin-polarised): 39 s (100 k-points) and 59 s (294 k-points) on 16 vCPUs (AMD EPYC)."]}}